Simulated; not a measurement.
{"formula": "Sr2MgBr6", "space_group": "P2_1/c", "property": "orbital make-up of the electronic states", "method": {"name": "r²SCAN+rVV10, with Löwdin's projections of the states", "program": "our DFT code", "known_error": "In our tests on 61 crystals, our DFT code and VASP agreed within 0.05 eV on a centre and 1 point on a share nine times in ten, but another choice of orbitals often changes a share by 10 to 60% of itself, and typically moves a centre by 0.1 eV, or by 0.3 for an early metal's d and 0.7 for a metal's p."}, "notes": ["Our DFT code projects the states on free atoms' orbitals, made orthogonal by Löwdin's method, and our own script averages over energy, so counts and shares are approximate.", "A shell's centre is the mean energy of the middle 80% of its filled states, over all its element's atoms, and its marks are the means around their 10% and 90% points. Its count includes its share of the bonds, so a formally empty shell has one too.", "Energies are from the valence-band top, and states are counted down to −17 eV. A shell may have gaps between its marks, so its centre is a mean and needn't be a level. Weight in a distant band can pull a mark far out, and the centre too.", "The shares of the highest filled and the lowest empty state are means over any states that are degenerate with them. Those within 0.3 eV can differ, since a flatter band nearby can outweigh that state.", "The empty d shell of Sr is projected on for the shares, and not for the counts.", "The d shell of Sr is wide enough to take in part of the neighbours' states, so its weight in the filled states can be too high.", "These states are calculated without spin–orbit coupling, which would split Br 4p.", "The remaining notes are on the crystal's structure and ground state.", "The gap of a halide in r²SCAN+rVV10 is typically 25 to 35% too narrow, by our tests."], "caution": "Some of these results are doubtful; see the notes after them.", "structure": {"cell": {"a": 6.84, "b": 7.854, "c": 11.88, "beta": 123.97}, "sites": [["Sr", "4e", 0.2866, 0.1089, 0.7469], ["Mg", "2a", 0, 0, 0], ["Br", "4e", 0.135, 0.0284, 0.2534], ["Br", "4e", 0.2185, 0.6949, 0.0562], ["Br", "4e", 0.3816, 0.1706, 0.0573]], "relaxed_in": "r²SCAN+rVV10", "starting_structure": "a calculated one from the Alexandria database"}, "values": {"filled_shells": {"Br 4p": {"electrons_per_atom": 5.8, "centre_eV": -1.38, "lower_mark_eV": -2.7, "upper_mark_eV": -0.4}}, "shares_within_0.3_eV_of_the_valence_band_top_percent": {"Br 4p": 97, "Sr 4d": 2, "the rest": 1}, "shares_within_0.3_eV_of_the_conduction_band_bottom_percent": {"Br 4p": 5, "Sr 4d": 5, "the rest": 91}, "shares_of_the_highest_filled_state_percent": {"Br 4p": 98, "Sr 4d": 1, "the rest": 1}, "shares_of_the_lowest_empty_state_percent": {"Sr 4d": 3, "Br 4p": 2, "the rest": 95}}, "ground_state": {"method": "r²SCAN+rVV10", "program": "our DFT code", "energy_above_hull_meV_per_atom": 0, "magnetic_order": "none"}, "notes_on_the_results": {"notes": ["The rest of the states lies in shells that aren't named, such as most elements' outer s, or in no orbital, as between the atoms. At the conduction-band bottom it is so large that the named shells are a poor description. Most metals' empty p shells aren't projected on, so their neighbours' counts and shares take in part of that weight."]}, "run_times": {"this_property": ["Our DFT code, r²SCAN+rVV10 single point with density of states, 2 runs (18 atoms, 48 k-points, 336-point k-mesh for the density of states): 39 s each on 16 vCPUs (AMD EPYC).", "Of these, the runs added for the analysis of the shells (methods run: r²SCAN+rVV10) used 10 vCPU-minutes.", "Of these, the runs added for the analysis of the band edges (methods run: r²SCAN+rVV10) used 10 vCPU-minutes.", "A calculation may also rest on runs that weren't added for it."]}}